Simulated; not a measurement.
{"formula": "Sr10TiRu4O20", "space_group": "I4/mmm", "property": "Mössbauer parameters", "of": {"nucleus": "99Ru"}, "method": {"name": "r²SCAN", "program": "dft", "known_error": "In our tests its isomer shifts missed 11 measured ones by 0.06 mm/s on average, of a range of 1.9."}, "notes": ["The parameters are for atoms at rest. Velocities are for the γ ray of 89.4 keV. A site's number counts its element's sites in the structure's order.", "The hyperfine field rests on the calculated magnetic order, leaves out its orbital and dipolar parts, which can be as large, and isn't given as a value. In our tests on two oxides, with parallel spins, it was 0.9 and 2.9 times the measured one.", "The isomer shift is against Ru metal, from the density at the nucleus by a straight line that is fitted to the measured shifts of 11 sites. Four of those are complex ions, which we calculated in salts of our own choice. We haven't compared this nucleus's calculated couplings with measured ones.", "The remaining notes are on the crystal's structure and ground state.", "Without a U, r²SCAN can turn an insulating oxide or halide with moments into a metal.", "r²SCAN can give a metal moments that are too large, or that the real one lacks, and can choose the wrong order."], "caution": "Some of these results are doubtful; see the notes after them.", "values": {"sites": {"Ru1": {"isomer_shift_mm_per_s": -0.27, "quadrupole_coupling_mm_per_s": null, "contact_hyperfine_field_T": null}, "Ru2": {"isomer_shift_mm_per_s": -0.27, "quadrupole_coupling_mm_per_s": null, "contact_hyperfine_field_T": null}}, "mean_isomer_shift_mm_per_s": -0.27}, "structure": {"cell": {"a": 3.89, "c": 63.335}, "sites": [["Sr", "4e", 0, 0, 0.0704], ["Sr", "4e", 0, 0, 0.129], ["Sr", "4e", 0, 0, 0.2708], ["Sr", "4e", 0, 0, 0.3294], ["Sr", "4e", 0, 0, 0.4712], ["Ti", "2a", 0, 0, 0], ["Ru", "4e", 0, 0, 0.1999], ["Ru", "4e", 0, 0, 0.4002], ["O", "4c", 0, 0.5, 0], ["O", "4e", 0, 0, 0.0314], ["O", "4e", 0, 0, 0.1675], ["O", "4e", 0, 0, 0.2323], ["O", "4e", 0, 0, 0.3678], ["O", "4e", 0, 0, 0.4327], ["O", "8g", 0, 0.5, 0.0997], ["O", "8g", 0, 0.5, 0.1999]], "relaxed_in": "r²SCAN", "starting_structure": "a calculated one from the Materials Project"}, "ground_state": {"method": "r²SCAN", "program": "dft", "energy_above_hull_meV_per_atom": 5, "magnetic_order": "antiferromagnetic", "kind_of_order_is_decided_in_this_method": false}, "notes_on_the_results": {"notes": ["At Ru1 the quadrupole coupling comes out as 0.23 mm/s in size. That isn't given as a value, since a coarser mesh of k-points changes it by 0.10 mm/s.", "At Ru1 the calculation gives a contact hyperfine field of size 35.2 T.", "At Ru2 the quadrupole coupling comes out as 0.24 mm/s in size. That isn't given as a value, since a coarser mesh of k-points changes it by 0.09 mm/s.", "At Ru2 the calculation gives a contact hyperfine field of size 35.2 T.", "The remaining notes are on the crystal's structure and ground state.", "The magnetic order is undecided, since the lowest states are too close to rank with confidence.", "The Ru ions lie on a symmetry axis and, by a rough count from the net moment, may have their d level partly filled, and no run started from a Jahn–Teller distortion that alternates from ion to ion. So r²SCAN could have missed a gap that needs such a distortion, or an order of the orbitals or charges.", "The ground state leaves out spin–orbit coupling, which is strong on Ru, and can change or remove the moments, and with them the order and any gap."]}, "run_times": {"this_property": ["r²SCAN single point with electric field gradients, 2 runs (70 atoms, spin-polarised): 3.9 min (121 k-points) and 4.8 min (169 k-points) on 16 vCPUs (Intel Xeon)."]}}